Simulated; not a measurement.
{"formula": "SnP2O6", "space_group": "P2_1/c", "property": "Mössbauer parameters", "of": {"nucleus": "119Sn"}, "method": {"name": "r²SCAN+rVV10", "program": "dft", "known_error": "In our tests its isomer shifts missed 27 measured ones by 0.12 mm/s on average, and its splittings were typically a quarter off, and too large for tin(II)."}, "notes": ["The parameters are for atoms at rest. Velocities are for the γ ray of 23.87 keV. The splitting has the sign of eQVzz, for the excited level's tabulated quadrupole moment Q of −132 mb (Stone, IAEA, INDC(NDS)-0833, 2021).", "The isomer shift is against CaSnO₃ or SnO₂, from the density at the nucleus by a straight line that is fitted to the measured shifts of 27 sites. How well it ranks similar crystals hasn't been tested.", "Spin–orbit coupling is left out, which can move the gradients at and beside Sn. In our tests it moved some heavy elements' by next to nothing, and Bi's in Bi₂Se₃ by over half.", "The remaining notes are on the crystal's structure and ground state.", "The gap in r²SCAN+rVV10 is typically 20 to 30% too narrow, by our tests."], "structure": {"cell": {"a": 5.459, "b": 12.865, "c": 7.387, "beta": 93.21}, "sites": [["Sn", "4e", 0.1204, 0.0637, 0.2295], ["P", "4e", 0.37, 0.6412, 0.9828], ["P", "4e", 0.4668, 0.6463, 0.6013], ["O", "4e", 0.1405, 0.5857, 0.9231], ["O", "4e", 0.2989, 0.555, 0.5744], ["O", "4e", 0.2986, 0.1521, -0.0101], ["O", "4e", 0.2963, 0.7445, 0.5445], ["O", "4e", 0.4717, 0.0935, 0.3673], ["O", "4e", 0.466, 0.162, 0.6865]], "relaxed_in": "r²SCAN+rVV10", "starting_structure": "a calculated one from the Alexandria database"}, "values": {"sites": {"Sn": {"isomer_shift_mm_per_s": 3.66, "quadrupole_splitting_mm_per_s": 1.61, "Vzz_1e21_V_per_m2": -19.4, "asymmetry": 0.08, "Vzz_axis": "at 46° to its shortest bond (to O)"}}}, "ground_state": {"method": "r²SCAN+rVV10", "program": "dft", "energy_above_hull_meV_per_atom": 21, "magnetic_order": "none"}, "notes_on_the_results": {"notes": ["By Löwdin's projections, Sn's valence shell holds 1.79 s and 1.17 p electrons, of which the p orbital along the axis of Vzz holds 0.54 electrons, and the two across it 0.31 each on average. These counts move charge from anions to cations, so they compare only between sites with like neighbours, and to about 0.03 electron. In our tests such counts followed large changes of a gradient, but not always those of about 10%. In a few test crystals an s electron was worth about +3.6 mm/s of shift, and a p electron −0.4."]}, "run_times": {"this_property": ["r²SCAN+rVV10 single point with electric field gradients (36 atoms, 80 k-points): 20 s on 16 vCPUs (AMD EPYC).", "r²SCAN+rVV10 single point (36 atoms, 80 k-points): 24 s on 16 vCPUs (AMD EPYC).", "Together these used 12 vCPU-minutes."]}}